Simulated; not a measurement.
{"formula": "Li2ThSb2", "space_group": "P-3m1", "property": "effective masses", "method": {"name": "r²SCAN+rVV10 without spin–orbit coupling or phonons, as the bare bands' conductivity masses, averaged over each edge's carriers at 300 K", "program": "The DFT code and BoltzTraP2 26.3.1", "known_error": "We have no test on the bands of thorium, whose masses depend strongly on the functional."}, "notes": ["A carrier's mass is the harmonic mean over directions.", "The distance to the next band is the least at one k-point, among the states within 0.1 eV of the edge.", "Spin–orbit coupling splits a degenerate valence top, and can make the holes' density-of-states mass lighter.", "In reality an actinide's 5f bands are much changed by spin–orbit coupling and by correlation, which are left out, so the figures for any edge that is made of them are only a rough guide.", "The remaining notes are on the crystal's structure and ground state.", "Without spin–orbit coupling, a narrow gap in r²SCAN+rVV10 of a compound of Sb, Te, Hg or Tl can be too wide as well as too narrow.", "With spin–orbit coupling a gap in r²SCAN+rVV10 is usually too narrow, so it needn't be nearer the real one than the gap without."], "structure": {"cell": {"a": 4.556, "c": 7.446}, "sites": [["Li", "2d", "1/3", "2/3", 0.376], ["Th", "1a", 0, 0, 0], ["Sb", "2d", "1/3", "2/3", 0.7588]], "relaxed_in": "r²SCAN+rVV10", "starting_structure": "a calculated one from the Alexandria database"}, "values": {"electron_mass_mₑ": 0.49, "electron_masses_by_direction_mₑ": {"in the ab plane": 0.44, "along c": 0.62}, "electron_density_of_states_mass_mₑ": 1.4, "effective_density_of_conduction_states_at_300_K_per_cm3": 4.3e+19, "conduction_bottom_at": "L", "distance_to_the_next_conduction_band_eV": 0.92, "hole_mass_mₑ": 0.51, "hole_masses_by_direction_mₑ": {"in the ab plane": 0.43, "along c": 0.85}, "hole_density_of_states_mass_mₑ": 1.2, "effective_density_of_valence_states_at_300_K_per_cm3": 3.1e+19, "valence_top_at": "Γ", "distance_to_the_next_valence_band_eV": 0.0}, "ground_state": {"method": "r²SCAN+rVV10", "program": "dft", "energy_above_hull_meV_per_atom": 10, "magnetic_order": "none"}, "notes_on_the_results": {"notes": ["Two bands meet at the valence top, to within 5 meV."]}, "run_times": {"this_property": ["r²SCAN+rVV10 single point with band energies, 2 runs (5 atoms, 240 k-points): 7 s (bands at 1 k-point) and 11 s (bands at 54 k-points) on 4 vCPUs (Intel Xeon).", "r²SCAN+rVV10 single point with band energies, 5 runs (5 atoms, 240 k-points): from 6 s (bands at 257 k-points) to 15 s (bands at 263 k-points) on 16 vCPUs (Intel Xeon), summing to 50 s.", "BoltzTraP2, band interpolation and Boltzmann transport (5 atoms, 4 bands, 791 irreducible k-points): 34 s on 4 vCPUs (AMD EPYC).", "Together these used 17 vCPU-minutes."]}}